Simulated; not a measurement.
{"formula": "MnTiV2O6", "space_group": "P1", "property": "magnetic ground state among collinear orders", "method": {"name": "r²SCAN+U (U = 1.7 eV on Mn, 1.4 eV on Ti and 1 eV on V)", "program": "dft", "known_error": "On oxides and halides with a U in our tests, it told rightly whether a magnet has a net moment or is an antiferromagnet in 158 of 184, missed measured ordered moments by 0.3 μB on average, and gave an order to 10 of 11 that really have none. Its competing phases and elements may have used one too. Put on one zero, their energies agreed within 0.13 meV per atom in nine of ten, but about one magnetic run in fifty ended in another state."}, "notes": ["The moments are spins alone, and a site's is that within a sphere whose radius is about 0.4 of its atom's shortest bond.", "A label such as V1 counts that element's sites, in the structure's order.", "In our tests on oxides, the gap in r²SCAN with a U missed measured ones by 0.5 eV on average, and was about as often too wide as too narrow.", "With a U, an order of the d orbitals can distort a crystal far more than it really does."], "caution": "Some of these results are doubtful; see the notes after them.", "values": {"magnetic_order": "ferrimagnetic", "kind_of_order_is_decided_in_this_method": true, "net_moment_μB_per_formula_unit": 1.0, "magnetisation_T": 0.11, "site_moments_μB": {"Mn": 4.07, "V1": -1.54, "V2": -1.44, "O4": 0.05}, "list_of_orders": [{"order": "the ground state's order (spins opposed in all of the Mn–V2 pairs at 2.95 Å, all of the Mn–V1 pairs at 3.03 Å, none of the V1–V2 pairs at 3.75 Å, none at 3.79 Å and none at 3.81 Å)", "energy_meV_per_magnetic_atom": -36}, {"order": "spins opposed in none of the Mn–V2 pairs at 2.95 Å, all of the Mn–V1 pairs at 3.03 Å, 1/3 of the V1–V2 pairs at 3.75 Å, all at 3.79 Å and none at 3.81 Å", "energy_meV_per_magnetic_atom": -26}, {"order": "spins opposed in all of the Mn–V2 pairs at 2.95 Å, 2/3 of the Mn–V1 pairs at 3.03 Å, 2/3 of the V1–V2 pairs at 3.75 Å, all at 3.79 Å and none at 3.81 Å", "energy_meV_per_magnetic_atom": -24}, {"order": "spins opposed in none of the Mn–V2 pairs at 2.95 Å, 2/3 of the Mn–V1 pairs at 3.03 Å, all of the V1–V2 pairs at 3.75 Å, none at 3.79 Å and none at 3.81 Å", "energy_meV_per_magnetic_atom": -15.2}, {"order": "parallel spins", "energy_meV_per_magnetic_atom": 0}]}, "structure": {"cell": {"a": 5.09, "b": 5.098, "c": 5.462, "alpha": 89.73, "beta": 62.58, "gamma": 60.58}, "sites": [["Mn", "1a", 0, 0, 0], ["Ti", "1a", 0.9942, 0.5055, 0.5253], ["V", "1a", 0.5825, 0.707, 0.1324], ["V", "1a", 0.5826, 0.203, 0.6313], ["O", "1a", 0.0756, 0.5893, 0.8379], ["O", "1a", 0.0921, 0.7953, 0.3506], ["O", "1a", 0.4466, 0.1263, 0.3555], ["O", "1a", 0.5, 0.9173, 0.8358], ["O", "1a", 0.7552, 0.329, 0.8288], ["O", "1a", 0.7656, 0.4395, 0.3548]], "relaxed_in": "r²SCAN+U (U = 1.7 eV on Mn, 1.4 eV on Ti and 1 eV on V)", "starting_structure": "a calculated one from the Alexandria database"}, "ground_state": {"method": "r²SCAN+U", "program": "dft", "energy_above_hull_meV_per_atom": 29}, "notes_on_the_results": {"notes": ["By their coarse meshes of k-points, the list's energies can be several meV off.", "The crystal's relaxation began in space group R3 with 10 atoms in the primitive cell, and didn't keep that symmetry.", "Spins are opposed in all of the Mn–V2 pairs at 2.93 Å and in all of the Mn–V1 pairs at 2.99 Å. The pairs that O bridges at over 140° are V–O–V at 3.72 Å (140°), all parallel.", "This is the lowest state found from 33 collinear starts. The list's distances and energies, per Mn or V atom, are from rougher runs with fewer k-points, on the structure relaxed from parallel spins. With the two compared states relaxed and with the full k-points, this state lies 39 meV per Mn or V atom below parallel spins. Started afresh on this state's own structure, with no atom moved, parallel spins lie 42 meV per Mn or V atom above it. The list leaves out further states, from −22 up.", "The electrons with a U may settle in several states, and this is the lowest that a search found in this cell. The orbitals with a U have less symmetry than the starting structure, and the atoms were free to follow. A run that starts from free atoms' orbitals, with high parallel spins, ends instead in a metal. That lies 22 meV per atom above the lowest state that a search of the orbitals finds, with both on a starting guess that a learned potential had relaxed and DFT hadn't."]}}